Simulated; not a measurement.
{"formula": "SnSe", "space_group": "Pnma", "property": "point defect", "of": {"defect": "O on Se's site"}, "method": {"name": "r²SCAN+rVV10 supercell at one k-point, searched from several starting structures in PBEsol, corrected for its size, and set against HSE06's band edges, with the energies of the states that are stable or nearly so from a larger supercell of 96 atoms", "program": "VASP 6.6.1, with our DFT code for the band edges and the permittivity, and pydefect 0.10.1 for the correction", "known_error": "This sort of defect wasn't checked systematically, but donors' levels deeper than 0.1 eV were 0.4 eV from measured ones on average, and anion vacancies' 0.6 eV; formation energies were 0.5 eV off for Schottky and Frenkel pairs, nearly all in halides, and a like calculation of neutral oxygen vacancies was 0.8 eV off; those tests had no larger supercell."}, "notes": ["Charges from +2 to −2 were calculated, in a supercell of 48 atoms whose images lie 10.0 Å apart. There, at one mean-value k-point, away from Γ, VASP relaxed 30 defect structures with PBEsol, and then, with r²SCAN+rVV10, the best at each charge that the defect held. A relaxation stops, often at its first step in the second functional, once it is predicted to gain under 4 meV more in the first or 8 meV in the second, and that gain is counted. One that runs out of steps may have up to 50 meV left. The size correction (after Kumagai and Oba) uses a static permittivity of 26 to 37 by axis.", "O₂ is taken as no richer than at 1000 K and 1 bar, and all else is at 0 K.", "An electron that might trap itself beside it wasn't sought. Only the nearest neighbours are listed, so longer bonds may be left out."], "caution": "Some of these results are doubtful; see the notes after them.", "structure": {"cell": {"a": 11.528, "b": 4.121, "c": 4.577}, "sites": [["Sn", "4c", 0.1179, 0.25, 0.1162], ["Se", "4c", 0.3536, 0.25, 0.0145]], "relaxed_in": "r²SCAN+rVV10", "starting_structure": "a calculated one from the Materials Project"}, "values": {"host_band_gap_eV": 1.04, "stable_charges": [0], "transition_levels": [], "formation_energy_with_fermi_level_at_valence_band_top_eV": {"0": 0.86}, "formation_energy_with_fermi_level_in_mid_gap_eV": 0.86, "growth_for_these_energies": {"favours_the_defect": "most", "chemical_potentials_from_elements_at_0_K_eV": {"O": -2.93, "Se": -0.96}, "in_equilibrium_with": ["elemental Sn", "solid SnO₂ from the Materials Project"]}}, "ground_state": {"method": "r²SCAN+rVV10", "program": "our DFT code", "energy_above_hull_meV_per_atom": 0, "magnetic_order": "none"}, "notes_on_the_results": {"notes": ["Aligned by the mean electrostatic potential, HSE06's valence-band top lies 0.12 eV below r²SCAN+rVV10's, and its conduction-band bottom 0.06 eV above r²SCAN+rVV10's, whose gap is 0.87 eV with the supercell's settings. These values leave out spin–orbit coupling, which narrows the ground state's gap by 0.03 eV. Unless it is said below, a deep level stays put while those edges move, so its depth changes by that edge's shift.", "With r²SCAN+rVV10, VASP also relaxed the states that are stable or nearly so in a larger supercell, of 96 atoms whose images lie 14.7 Å apart, and corrected them likewise. That changed their energies by +0.10 eV at 0. The results include those changes, while the structures and any other state's energy are the first cell's. Counting from the valence-band top, the first cell alone gave no level in the gap.", "The defect is neutral at every Fermi level, with no level in the gap.", "At a charge of 0, it has 3 Sn at 2.18 Å, where Se had 3 Sn at 2.77 Å, and lies 0.7 Å off the site.", "With the Fermi level at the valence-band top, the formation energy is 2.26 eV at a charge of +2. By these runs that charge is never stable, and in a larger cell the defect may not keep it.", "The remaining notes are on the crystal's structure and ground state.", "At its size, the gap in r²SCAN+rVV10 is typically 20 to 40% too narrow, by our tests, and can be under half the real one."]}, "run_times": {"this_property": ["Our DFT code, r²SCAN single point, 2 runs (8 atoms): 13 s (192 k-points) and 19 s (48 k-points) on 4 vCPUs.", "Our DFT code, r²SCAN single point with band energies, 4 runs (8 atoms): from 7 s (96 k-points, bands at 4 k-points) to 11 s (48 k-points, bands at 50 k-points) on 4 vCPUs, summing to 35 s.", "Our DFT code, HSE06 single point with band energies (8 atoms, 72 k-points, bands at 7 k-points): 93 s on 16 vCPUs (AMD EPYC).", "Our DFT code, r²SCAN DFPT Γ-point phonons, permittivity and Born charges with their ground state (8 atoms, 100 k-points, 440-point k-mesh for the density and further k-points of its own for the field's response): 1.7 min on 16 vCPUs (AMD EPYC).", "pydefect, finite-size charge corrections, 32 runs: 2 to 3 s each on 4 vCPUs, summing to 72 s.", "Its runs, timed or not, include those on the perfect crystal, and any on an element, but not those behind its hull of competing phases."]}}